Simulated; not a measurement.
{"material": "amorphous SiO₂/largely crystalline HfO₂ with an oxide layer of Sm", "family": "dipole layers between amorphous silica and largely crystalline hafnia", "design": {"dopant": "Sm", "codopant": null, "share": 50}, "added_cations_1e14_per_cm2": {"Sm": 7.26}, "method": "Learned potentials made this structure. NEP89 quenched the two films, and PET-MAD relaxed them, and then, with every mass set to 25 u, melted the middle of the stack at 5000 K, held it at 3200 K for 4.5 ps, cooled it to 1400 K in 9 ps and then to 100 K, and relaxed it. r²SCAN in our DFT code at 500 eV (PAW, Γ point, dipole correction) then relaxed it for up to 12 steps, towards 0.12 eV/Å. Atoms tagged 0 stayed where the potentials put them, and those tagged 2 moved as one body. The undoped stacks' and crystalline oxides' values were calculated beforehand in our DFT code, with the same PAW files. A threshold shift is the vacuum step of a blank, which is the same stack with a layer of HfO₂, less this stack's. The learned potential is poor for open 4f shells, so it melted Y in place of Sm, and only the DFT relaxation tells the two apart. There Sm is trivalent, with its 4f electrons held in the core, so their levels are left out of the gap.", "check_against_measurements": "This method missed its check: for six elements, differences between mean shifts were 0.32 V off, where 0.25 was allowed and predicting no change gives 0.44. That supports a large change's direction, and not its size. The other quantities are unchecked. No measured shift was compared for Sm.", "limits": "There is no silicon channel, gate metal or fixed charge, and the layer was put at the interface by hand. The potentials have no explicit long-range electrostatics. PET-MAD's energies favour large dipoles more than r²SCAN's do, so it probably exaggerates differences between layers. The slab's free faces can set its gap. The melt's height is fixed by an assumed volume for each oxide, which the added thickness mostly repeats.", "note": "This is one small glass. Its step scatters from glass to glass by 0.6 to 1.2 V, depending on the layer, so only the mean of many is a prediction. A state's shares are as our DFT code divides it among the atoms, and another division would give other shares.", "caution": "Some of these results are doubtful; see the notes after them.", "zero_of_the_shifts": "The blank only adds HfO₂ to HfO₂, which should shift nothing, yet its vacuum step lies 0.26 ± 0.05 V from that of the stack with no layer, for an unknown cause. So the zero of these shifts is unsure by about that much, and those from the blank were mostly more negative than the measured ones.", "threshold_shift_of_all_cells_V": {"mean": -0.612, "standard_error": 0.08, "cells": 127, "mean_from_the_stack_with_no_layer": -0.344}, "r2SCAN": {"vacuum_step_hafnia_less_silica_eV": -1.488, "slab_gap_eV": 3.751, "highest_filled_state_shares": {"O": 0.94, "Si": 0.02, "Hf": 0.0, "Sm": 0.04}, "lowest_empty_state_shares": {"O": 0.6, "Si": 0.02, "Hf": 0.1, "Sm": 0.28}, "threshold_shift_V": -0.44, "largest_force_left_eV_per_angstrom": 0.204, "dopants": {"Sm": {"effective_coordination_number": 5.1, "oxygen_bond_angstrom": 2.308, "share_of_its_oxygens_on_Si": 0.35, "share_of_its_oxygens_on_Hf": 0.65}}, "Si_O_Si_bridges": 43, "oxygens_on_one_Si": 10, "O_O_bonds": 0}, "structure_from_the_learned_potentials": {"cell_angstrom": [10.5, 10.5, 29.0], "elements": "O O O O Si O O Si Si Si O O Si O O O O Si Si O O O O O Si Si O Si O O O O O Si Si Si O Si Si Si Si O O O O O O Si O O O O O O O O O O Si Si Si O O Si O O Si O O O Si O O O O O Hf O O Hf O O O O Hf O O O O O O O Hf O Hf O Hf O O Hf O O Hf Hf Hf Hf O Hf Hf O O Hf O O Hf O O O O O O Hf Hf O Hf O O O O O Hf Hf Hf O O Hf O Hf O O Hf O O O O Sm Sm O Sm O O O O Sm Sm O O Sm Sm O O Sm O O", "tags": "10110100000110001001000101100101011111111000110110010101111011101001000121111222212212211111221112221112111221121212212121112112121222221221122211111111111111111111", "positions_angstrom": [[2.839, 6.779, 9.978], [8.428, 9.501, 7.219], [0.908, 2.86, 9.585], [1.463, 6.263, 14.364], [6.46, 1.243, 5.742], [8.173, 6.414, 10.964], [7.334, 5.438, 5.459], [0.918, 10.482, 6.256], [5.293, 10.36, 7.987], [8.407, 6.592, 5.918], [3.147, 2.494, 5.825], [10.024, 6.582, 12.802], [7.087, 7.682, 10.84], [2.041, 4.934, 5.796], [6.105, 4.55, 7.709], [6.341, 0.931, 7.335], [5.135, 0.054, 9.578], [0.314, 2.493, 8.069], [7.405, 8.448, 7.914], [1.605, 10.027, 10.217], [0.814, 1.424, 6.979], [8.409, 8.034, 5.087], [5.873, 8.886, 7.526], [4.69, 4.967, 10.073], [0.693, 5.272, 6.663], [1.57, 1.695, 13.352], [0.718, 7.058, 17.046], [3.574, 0.929, 5.87], [9.287, 2.164, 8.462], [5.264, 2.647, 9.283], [3.861, 0.274, 7.346], [0.455, 1.295, 14.476], [2.281, 0.068, 5.358], [0.556, 9.49, 9.065], [0.806, 7.468, 13.425], [9.612, 5.784, 11.394], [4.005, 6.025, 12.39], [1.303, 6.655, 9.431], [8.925, 1.144, 9.676], [5.966, 1.585, 13.294], [1.259, 9.762, 11.81], [7.872, 6.982, 7.41], [10.147, 10.115, 5.308], [5.003, 0.852, 5.072], [7.068, 8.597, 12.142], [0.384, 7.973, 9.516], [0.218, 3.897, 7.328], [5.813, 1.423, 10.178], [1.147, 2.776, 12.198], [9.927, 5.966, 5.892], [1.153, 6.205, 7.891], [5.482, 7.31, 10.622], [7.592, 0.254, 5.082], [10.226, 9.823, 12.209], [3.555, 4.084, 7.836], [7.371, 1.104, 9.931], [2.642, 2.594, 14.155], [5.474, 1.68, 11.705], [0.064, 2.967, 11.029], [6.264, 4.364, 6.077], [4.196, 6.314, 10.818], [9.685, 10.282, 9.293], [0.44, 5.746, 10.447], [4.898, 4.13, 8.75], [9.581, 1.699, 11.042], [6.743, 2.852, 5.628], [3.355, 4.049, 6.21], [9.536, 4.167, 11.541], [0.94, 9.397, 7.46], [4.732, 4.597, 5.522], [8.635, 9.6, 5.609], [7.543, 8.472, 9.507], [4.577, 9.519, 22.112], [5.788, 9.392, 17.864], [7.526, 1.233, 13.399], [3.165, 4.316, 20.268], [2.433, 6.317, 16.208], [7.346, 0.773, 23.872], [2.048, 9.518, 21.906], [0.806, 2.52, 23.494], [7.345, 7.775, 23.884], [8.83, 0.29, 16.394], [7.345, 4.268, 23.878], [4.902, 4.274, 23.921], [4.556, 7.791, 18.599], [4.902, 7.768, 23.923], [4.581, 2.522, 22.107], [8.499, 7.648, 20.249], [8.39, 0.81, 20.245], [8.762, 5.907, 18.29], [5.916, 7.846, 20.076], [3.074, 0.791, 20.136], [6.051, 2.52, 23.501], [9.824, 9.519, 22.115], [6.935, 2.52, 19.741], [8.375, 2.484, 18.265], [9.569, 0.761, 18.499], [4.904, 0.772, 23.923], [7.297, 6.028, 21.923], [6.049, 9.519, 23.504], [10.443, 4.449, 16.455], [3.265, 7.735, 20.282], [7.477, 9.387, 16.599], [0.8, 6.02, 23.497], [1.771, 2.488, 19.765], [1.758, 9.552, 19.787], [2.733, 0.762, 16.447], [3.462, 7.77, 22.392], [6.045, 6.021, 23.504], [0.401, 2.301, 18.06], [8.64, 7.802, 16.65], [8.71, 7.772, 22.405], [5.826, 0.731, 19.943], [7.295, 9.521, 21.919], [7.166, 5.975, 19.762], [4.58, 6.022, 22.104], [10.158, 4.274, 23.925], [0.566, 0.743, 19.992], [2.099, 7.773, 23.87], [3.056, 9.276, 18.252], [9.826, 6.023, 22.111], [9.642, 4.057, 18.328], [6.919, 9.615, 19.937], [0.728, 7.664, 19.822], [3.466, 4.271, 22.389], [8.475, 4.24, 20.216], [0.709, 4.427, 19.543], [2.052, 2.522, 21.906], [3.376, 4.572, 15.928], [2.099, 4.267, 23.863], [1.966, 6.009, 19.882], [3.467, 0.77, 22.389], [8.713, 4.272, 22.404], [10.159, 0.771, 23.924], [9.828, 2.524, 22.111], [0.804, 9.518, 23.496], [8.375, 9.478, 18.552], [8.716, 0.771, 22.401], [2.099, 0.768, 23.86], [5.976, 4.324, 19.963], [9.654, 7.812, 18.515], [2.049, 6.026, 21.91], [10.156, 7.768, 23.928], [7.301, 2.526, 21.917], [0.381, 9.595, 18.078], [4.267, 0.834, 18.154], [5.443, 8.864, 13.489], [0.174, 8.425, 14.594], [9.082, 10.467, 13.922], [5.684, 2.499, 18.087], [3.115, 6.208, 18.192], [2.943, 2.739, 18.175], [5.089, 0.336, 13.884], [3.949, 4.246, 13.761], [1.752, 9.454, 16.272], [5.805, 6.233, 18.135], [3.411, 7.922, 15.8], [4.545, 4.311, 18.285], [9.784, 6.342, 15.566], [7.128, 9.026, 14.741], [5.588, 3.036, 13.905], [1.738, 2.672, 16.219], [1.764, 8.243, 12.367], [2.16, 0.343, 12.651]]}, "structure_after_r2SCAN": {"cell_angstrom": [10.5, 10.5, 29.0], "elements": "O O O O Si O O Si Si Si O O Si O O O O Si Si O O O O O Si Si O Si O O O O O Si Si Si O Si Si Si Si O O O O O O Si O O O O O O O O O O Si Si Si O O Si O O Si O O O Si O O O O O Hf O O Hf O O O O Hf O O O O O O O Hf O Hf O Hf O O Hf O O Hf Hf Hf Hf O Hf Hf O O Hf O O Hf O O O O O O Hf Hf O Hf O O O O O Hf Hf Hf O O Hf O Hf O O Hf O O O O Sm Sm O Sm O O O O Sm Sm O O Sm Sm O O Sm O O", "tags": "10110100000110001001000101100101011111111000110110010101111011101001000121111222212212211111221112221112111221121212212121112112121222221221122211111111111111111111", "positions_angstrom": [[3.064, 6.924, 9.75], [8.428, 9.501, 7.219], [0.978, 2.779, 9.554], [1.89, 6.228, 14.14], [6.46, 1.243, 5.742], [8.482, 6.395, 10.833], [7.334, 5.438, 5.459], [0.918, 10.482, 6.256], [5.293, 10.36, 7.987], [8.407, 6.592, 5.918], [3.147, 2.494, 5.825], [10.315, 6.533, 12.732], [7.266, 7.547, 10.702], [2.041, 4.934, 5.796], [6.105, 4.55, 7.709], [6.341, 0.931, 7.335], [5.148, 0.073, 9.585], [0.314, 2.493, 8.069], [7.405, 8.448, 7.914], [1.827, 10.036, 10.034], [0.814, 1.424, 6.979], [8.409, 8.034, 5.087], [5.873, 8.886, 7.526], [4.546, 4.838, 10.153], [0.693, 5.272, 6.663], [2.016, 1.565, 13.188], [1.227, 7.049, 16.802], [3.574, 0.929, 5.87], [9.287, 2.164, 8.462], [5.308, 2.647, 9.254], [3.861, 0.274, 7.346], [1.067, 1.077, 14.43], [2.281, 0.068, 5.358], [0.629, 9.487, 9.052], [1.154, 7.415, 13.242], [9.895, 5.761, 11.314], [4.315, 6.418, 12.221], [1.482, 6.703, 9.38], [8.955, 1.122, 9.663], [6.26, 1.704, 13.247], [1.61, 9.727, 11.631], [7.872, 6.982, 7.41], [10.147, 10.115, 5.308], [5.003, 0.852, 5.072], [7.0, 8.286, 12.078], [0.5, 7.975, 9.557], [0.218, 3.897, 7.328], [5.86, 1.439, 10.163], [1.263, 2.557, 12.138], [9.927, 5.966, 5.892], [1.153, 6.205, 7.891], [5.816, 7.013, 10.118], [7.592, 0.254, 5.082], [10.603, 9.899, 12.062], [3.555, 4.084, 7.836], [7.402, 1.05, 9.912], [3.081, 2.587, 13.82], [5.6, 1.787, 11.699], [0.178, 2.865, 11.004], [6.264, 4.364, 6.077], [4.391, 6.407, 10.615], [9.776, 10.289, 9.311], [0.792, 5.732, 10.47], [4.898, 4.13, 8.75], [9.59, 1.693, 11.032], [6.743, 2.852, 5.628], [3.355, 4.049, 6.21], [9.778, 4.155, 11.483], [0.94, 9.397, 7.46], [4.732, 4.597, 5.522], [8.635, 9.6, 5.609], [7.702, 8.528, 9.49], [5.179, 9.469, 21.94], [6.376, 9.332, 17.736], [7.823, 1.378, 13.24], [3.786, 4.28, 20.08], [2.945, 6.414, 15.953], [7.948, 0.723, 23.7], [2.65, 9.467, 21.734], [1.408, 2.469, 23.322], [7.948, 7.725, 23.712], [9.457, 0.245, 16.261], [7.947, 4.218, 23.706], [5.504, 4.223, 23.749], [5.147, 7.762, 18.474], [5.504, 7.717, 23.751], [5.183, 2.471, 21.935], [9.109, 7.591, 20.076], [8.987, 0.765, 20.1], [9.334, 5.858, 18.09], [6.51, 7.799, 19.953], [3.672, 0.74, 19.941], [6.653, 2.47, 23.329], [10.426, 9.469, 21.943], [7.527, 2.474, 19.573], [8.975, 2.431, 18.12], [10.166, 0.721, 18.385], [5.506, 0.722, 23.751], [7.899, 5.978, 21.751], [6.651, 9.469, 23.332], [10.948, 4.354, 16.317], [3.863, 7.68, 20.121], [8.052, 9.377, 16.473], [1.402, 5.97, 23.325], [2.391, 2.438, 19.591], [2.364, 9.49, 19.596], [3.273, 0.758, 16.235], [4.065, 7.72, 22.22], [6.647, 5.97, 23.332], [0.991, 2.268, 17.96], [9.14, 7.781, 16.494], [9.312, 7.721, 22.234], [6.431, 0.704, 19.799], [7.897, 9.471, 21.747], [7.762, 5.955, 19.59], [5.182, 5.972, 21.932], [10.76, 4.223, 23.753], [1.176, 0.683, 19.849], [2.701, 7.723, 23.698], [3.629, 9.188, 18.054], [10.428, 5.973, 21.939], [10.232, 4.008, 18.212], [7.498, 9.579, 19.782], [1.334, 7.587, 19.603], [4.068, 4.221, 22.217], [9.084, 4.209, 20.058], [1.323, 4.402, 19.382], [2.654, 2.472, 21.734], [3.813, 4.649, 15.618], [2.701, 4.217, 23.691], [2.588, 5.957, 19.7], [4.07, 0.72, 22.217], [9.316, 4.222, 22.232], [10.761, 0.721, 23.752], [10.43, 2.473, 21.939], [1.406, 9.467, 23.324], [8.963, 9.446, 18.416], [9.318, 0.721, 22.229], [2.701, 0.718, 23.688], [6.592, 4.293, 19.757], [10.239, 7.767, 18.332], [2.652, 5.976, 21.738], [10.759, 7.718, 23.756], [7.903, 2.476, 21.745], [0.945, 9.549, 17.948], [4.85, 0.764, 17.879], [5.55, 8.877, 13.622], [0.552, 8.388, 14.387], [9.422, 10.573, 13.781], [6.355, 2.444, 17.871], [3.675, 6.242, 17.939], [3.53, 2.72, 17.98], [5.425, 0.484, 13.925], [4.304, 4.358, 13.341], [2.037, 9.558, 15.935], [6.43, 6.266, 17.943], [3.873, 8.01, 15.354], [5.172, 4.294, 18.0], [10.147, 6.192, 15.365], [7.528, 9.187, 14.639], [5.996, 3.198, 13.835], [2.281, 2.734, 16.008], [2.042, 8.187, 12.131], [2.623, 0.239, 12.446]]}, "notes_on_the_results": {"known_limit": "Where our DFT code holds a lanthanide's 4f shell in the core, it uses pslibrary's PAW files with an added f projector. That projector was set by agreement with VASP, so a repeat in VASP isn't wholly independent. "}, "run_times": ["melt and quench of 2 cells with the learned potential PET-MAD, 64 runs (164 atoms): 2,172 to 5,386 s each on 4 vCPUs (AMD EPYC, Intel Xeon).", "r²SCAN relaxation in our DFT code, 128 runs (164 atoms): 154 to 1,190 s each on 16 vCPUs (AMD EPYC, Intel Xeon).", "HSE06 single point in our DFT code, 4 runs (164 atoms): 457 to 624 s each on 16 vCPUs (AMD EPYC)."]}